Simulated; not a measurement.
{"material": "amorphous SrTiO₃", "defect": "interstitial Ag", "method": "These results are calculated by density functional theory, in the hybrid HSE06 unless a key names another functional. The film is modelled by 6 periodic cells, with no surface, which were chosen from 8 for a low energy and a wide gap. First the learned potential PET-MAD-S 1.6 quenched them from the melt at about 60 K/ps, with springs to keep hot anions from pairing. r²SCAN then aged each by keeping whichever of over 100 local disturbances lowered it, and r²SCAN+rVV10 relaxed it to zero stress. Plain r²SCAN then relaxed its atoms once more. Each site is a random hollow of a cell. The film only relaxes about the defect, and isn't melted or annealed with it, so an impurity that was there during growth may be bonded otherwise. The search can move the defect by a bond or more, and to another place at each charge. Our plane-wave PAW DFT code relaxed each charge at fixed volume and spin, first in r²SCAN (500 eV) from distorted starts and from the neighbouring charges' structures, and then in HSE06 (450 eV) from the best of those, and at some sites also from the bond that two holes make in the cell with nothing added, at Γ. Spin–orbit coupling and zero-point motion are left out. Charged cells have Kumagai and Oba's correction, and vertical levels that of Gake et al., both in our own code, with the film's dielectric constants from perturbation theory in r²SCAN, at Γ in one to three of its cells. A carrier that is trapped away from the defect gets a point charge of its own, even in a neutral cell. Where such a neutral has one pair and no spin, the defect's point charge is shifted by the dipole of the ions' moves. With a distant carrier the correction is rough, and can be off by more than the error stated below.", "known_error": "In our tests, mostly on vacancies, H and main-group guests in oxides and nitrides, a site's thermodynamic level in HSE06 moved by 0.05 eV in VASP at the same structures (root mean square), by 0.2 in a cell four times as large, and by 0.2 with 60% more starts, which moved a mean of six sites by 0.1. Most hardly moved, and a few by 1 eV or more. Those starts moved HSE06's vertical levels by 0.4 eV, and formation energies in both HSE06 and r²SCAN by 0.2, apart from two sites in Si₃N₄. Where we compared them, HSE06's gaps of such cells lay from about 1.5 eV under measured ones (SiO₂ and AlN) to about 1 over (Nb₂O₅), so whether a level near an edge is in a real film's gap isn't settled.", "check_against_measurements": "In HSE06, eleven vertical levels in amorphous oxides were 0.9 eV from measured absorption, photoemission and detrapping energies (root mean square), which misses our bar of 0.6, though an absorption also has the attraction that these leave out. The error in a change was 1.2 eV, against 2.1 for predicting none. HSE06's thermodynamic levels in two silicate glasses failed against redox potentials in melts: under 80% of pairs were in order, and changes were worse than predicting none. A melt compensates each charge and these cells don't, and the errors follow the defect's charge, by about 1 eV for each unit.", "definitions": "A level is the Fermi level at which two relaxed charges are equal in energy, whatever barrier lies between them. A vertical level keeps the atoms of its first charge, and has no attraction between electron and hole. Each method's edges are its own highest filled and lowest empty levels of the same cell with nothing added. They can be tail states, and they and the film's own traps can lie on the miscoordinated atoms that a fast quench leaves. U is the level at which a charge gains an electron less that at which it loses one. It is given only at sites where every carrier is on or beside the defect, and the spin on the Ag changes in both steps with no bond between anions made or broken, so its mean needn't be the difference of the mean levels. A carrier counts as spread if under about half of it lies in a sphere of 15 atoms' volume. So small a cell can't hold a shallow, hydrogen-like state. A state with no unpaired electron is spin-restricted. Some vertical levels' final states were also tried with two unpaired electrons, of parallel or opposed spins, and the lowest that is on or beside the defect counts. Each method has its own state of each charge, which is the lowest that it found before any correction, except that one with a spread carrier has to be 0.7 eV lower to count, and one with a carrier trapped elsewhere 0.5 eV. Charges that weren't tried can be lower, as the film itself can trap further carriers. A bond is any contact within 0.45 Å of the covalent radii's sum that no third atom bridges at over 80°. But two cations, or two anions, that have two N or O neighbours in common count as bonded only if they share a filled orbital near the gap. Formation energies have the Fermi level at the method's own valence edge, and exchange atoms with fcc Ag. They leave out what the glass itself gained, where undoing the defect shows a gain. If the Ag held all the change, its formal valence would be the charge. An atom's spin or share is that in its Voronoi cell. Where a state lists contacts between the film's cations, two that have an N or O neighbour in common appear only if they share a filled orbital near the gap. A real bond can be missing from that list.", "charges_tried": ["+3", "+2", "+1", "0", "−1"], "site": "1 of 6", "place_angstrom": [11.28, 6.26, 0.88], "the_host_cells_atoms_by_number_of_bonds_in_r2scan": {"O": {"2": 1, "3": 10, "4": 48, "5": 4}, "Sr": {"5": 1, "6": 8, "7": 9, "8": 2, "9": 1}, "Ti": {"4": 3, "5": 17, "6": 1}}, "structure_before_relaxing_made_from_the_r2scan_host": {"lattice_angstrom": [[11.994, 0.197, -0.07], [0.201, 11.336, -0.005], [-0.07, -0.004, 11.372]], "positions_angstrom": {"O1": [6.09, 8.3, 1.31], "O2": [8.15, 10.13, 2.03], "O3": [11.66, 6.28, 7.57], "O4": [7.98, 3.08, 9.49], "O5": [3.28, 1.08, 1.84], "O6": [11.63, 4.36, 5.38], "O7": [2.01, 10.99, 9.02], "O8": [2.81, 3.85, 11.35], "O9": [4.29, 8.59, 3.77], "O10": [4.57, 6.21, 6.35], "O11": [7.09, 2.88, 3.78], "O12": [4.93, 10.62, 11.41], "O13": [2.31, 11.49, 6.18], "O14": [8.12, 6.04, 11.34], "O15": [1.12, 10.56, 0.79], "O16": [10.09, 4.33, 10.76], "O17": [11.24, 0.11, 7.97], "O18": [6.34, 3.1, 7.26], "O19": [0.9, 2.16, 8.48], "O20": [9.25, 8.57, 6.23], "O21": [9.56, 2.93, 4.23], "O22": [7.79, 4.93, 5.82], "O23": [4.37, 6.12, -0.12], "O24": [10.22, 0.07, 12.96], "O25": [8.97, 10.88, 7.54], "O26": [0.01, 1.77, 0.14], "O27": [7.5, 10.69, 4.61], "O28": [1.39, 10.62, 3.68], "O29": [10.06, -0.73, 5.0], "O30": [4.81, 1.34, 4.69], "O31": [5.45, 10.7, 2.8], "O32": [4.74, 3.23, 2.61], "O33": [8.25, 8.43, 8.92], "O34": [5.12, 7.76, 8.53], "O35": [9.58, 11.14, 10.25], "O36": [4.48, 2.45, 9.77], "O37": [12.39, 13.31, 2.86], "O38": [6.13, 3.93, 0.17], "O39": [0.68, 5.22, 2.01], "O40": [6.35, 1.45, 1.65], "O41": [8.4, 3.33, 1.28], "O42": [7.12, 8.16, 4.42], "O43": [5.22, 9.85, 6.03], "O44": [9.83, 8.31, 3.54], "O45": [2.27, 2.15, 4.55], "O46": [6.62, 10.97, 8.75], "O47": [-0.22, 1.33, 5.84], "O48": [4.57, 4.8, 8.81], "O49": [4.4, 1.14, 7.47], "O50": [8.0, 5.59, 8.46], "O51": [9.63, 3.23, 7.26], "O52": [2.21, 7.55, 1.83], "O53": [7.51, 9.99, 11.02], "O54": [2.61, 8.08, 7.53], "O55": [3.04, 5.38, 3.61], "O56": [10.24, 8.73, 0.45], "O57": [9.45, 5.47, 3.42], "O58": [0.33, 7.6, 9.86], "O59": [11.9, 8.99, 7.14], "O60": [0.78, 7.37, 4.32], "O61": [3.47, 3.27, 6.62], "O62": [6.75, 5.18, 2.92], "O63": [2.16, 5.92, 8.65], "Sr64": [9.96, 6.74, 9.65], "Sr65": [6.41, 1.33, 10.59], "Sr66": [4.73, 6.64, 2.34], "Sr67": [5.03, 4.28, 4.93], "Sr68": [2.3, 3.32, 2.38], "Sr69": [2.48, 8.97, 5.35], "Sr70": [6.99, 7.32, 6.85], "Sr71": [1.75, 6.1, 11.19], "Sr72": [6.67, 0.59, 6.54], "Sr73": [11.78, 9.18, 2.56], "Sr74": [-0.04, 9.91, 10.06], "Sr75": [8.47, 0.95, 3.17], "Sr76": [4.3, 10.08, 8.4], "Sr77": [3.23, 9.9, 1.84], "Sr78": [10.38, 2.11, 9.43], "Sr79": [2.38, 1.46, 10.65], "Sr80": [1.27, 4.2, 7.23], "Sr81": [10.74, 3.95, 1.96], "Sr82": [6.41, 7.42, 10.43], "Sr83": [8.27, 7.2, 2.15], "Sr84": [10.73, 6.7, 5.3], "Ti85": [4.41, 4.39, 10.7], "Ti86": [0.86, 7.32, 8.16], "Ti87": [8.32, 4.26, 11.03], "Ti88": [5.77, 9.5, 4.38], "Ti89": [11.96, 0.8, 1.38], "Ti90": [1.63, 6.36, 3.08], "Ti91": [0.91, 0.54, 7.72], "Ti92": [4.81, 1.26, 2.72], "Ti93": [3.47, 1.47, 5.9], "Ti94": [6.34, 10.05, 1.13], "Ti95": [9.3, 10.22, 0.55], "Ti96": [7.97, 4.0, 7.76], "Ti97": [8.2, 10.2, 9.12], "Ti98": [0.95, 0.9, 4.45], "Ti99": [10.62, 2.98, 5.68], "Ti100": [3.86, 6.63, 7.9], "Ti101": [8.18, 4.41, 4.14], "Ti102": [8.75, 9.27, 4.61], "Ti103": [10.47, 10.13, 6.71], "Ti104": [6.5, 3.46, 2.02], "Ti105": [4.69, 3.03, 8.06], "Ag106": [11.28, 6.26, 0.88]}}, "gap_in_hse06_ev": 4.8, "gap_in_r2scan_ev": 3.48, "levels": [{"charges": "+3/+2", "above_valence_edge_in_hse06_ev": null, "below_conduction_edge_in_hse06_ev": null, "above_valence_edge_in_r2scan_ev": 0.05, "notes_on_hse06": ["Here there is no value, as our model of point charges can't reliably place the carriers of charge +3."]}, {"charges": "+2/+1", "above_valence_edge_in_hse06_ev": 1.06, "below_conduction_edge_in_hse06_ev": 3.74, "above_valence_edge_in_r2scan_ev": 0.53}, {"charges": "+1/0", "above_valence_edge_in_hse06_ev": 4.08, "below_conduction_edge_in_hse06_ev": 0.71, "above_valence_edge_in_r2scan_ev": 3.31}, {"charges": "0/−1", "above_valence_edge_in_hse06_ev": 4.01, "below_conduction_edge_in_hse06_ev": 0.79, "above_valence_edge_in_r2scan_ev": 3.28}, {"charges": "+3/+1", "above_valence_edge_in_hse06_ev": null, "below_conduction_edge_in_hse06_ev": null, "above_valence_edge_in_r2scan_ev": 0.29, "notes_on_hse06": ["Here there is no value, as our model of point charges can't reliably place the carriers of charge +3."]}, {"charges": "+1/−1", "above_valence_edge_in_hse06_ev": 4.05, "below_conduction_edge_in_hse06_ev": 0.75, "above_valence_edge_in_r2scan_ev": 3.29}], "vertical_levels": [{"from_charge": "+2", "to_charge": "+3", "above_valence_edge_in_hse06_ev": -0.55, "below_conduction_edge_in_hse06_ev": 5.35, "notes_on_hse06": ["Here it lies within the valence band."]}, {"from_charge": "+2", "to_charge": "+1", "above_valence_edge_in_hse06_ev": 2.29, "below_conduction_edge_in_hse06_ev": 2.51}, {"from_charge": "0", "to_charge": "+1", "above_valence_edge_in_hse06_ev": 2.77, "below_conduction_edge_in_hse06_ev": 2.03}, {"from_charge": "0", "to_charge": "−1", "above_valence_edge_in_hse06_ev": 4.91, "below_conduction_edge_in_hse06_ev": -0.12, "notes_on_hse06": ["Here it lies within the conduction band."]}, {"from_charge": "−1", "to_charge": "0", "above_valence_edge_in_hse06_ev": 3.02, "below_conduction_edge_in_hse06_ev": 1.78}], "u_by_charge_in_hse06_ev": {"+1": 3.03, "0": -0.08}, "states_in_hse06": [{"charge": "+3", "unpaired_electrons": 0, "carriers": "some trapped elsewhere in the film", "lowest_of_the_charges_tried_at_fermi_levels": "unknown, as one charge has no reliable energy", "formation_energy_in_r2scan_ev": -1.05, "bonds_of_the_added_Ag": "O at 2.06, O at 2.10, Sr at 3.13, Sr at 3.18, Sr at 3.21, Sr at 3.30 Å", "new_bonds_between_anions": ["O12–O53 at 1.46 Å"], "trapped_pairs": [{"what": "two holes, in a new bond", "mainly_on": [{"atom": "O12", "from_the_added_atom_angstrom": 6.1, "bonds": "O at 1.46, Ti at 1.93, Sr at 2.66, Sr at 2.68 Å"}, {"atom": "O53", "from_the_added_atom_angstrom": 7.2, "bonds": "O at 1.46, Ti at 2.02, Sr at 2.70, Sr at 2.75, Sr at 2.78 Å"}]}], "other_minima": [{"uncorrected_energy_over_this_in_hse06_ev": 0.65, "unpaired_electrons": 0, "carriers": "on or beside the defect"}, {"uncorrected_energy_over_this_in_hse06_ev": 0.67, "unpaired_electrons": 0, "carriers": "on or beside the defect"}, {"uncorrected_energy_over_this_in_hse06_ev": 0.95, "unpaired_electrons": 2, "carriers": "on or beside the defect"}], "unpaired_electrons_tried_in_either_method": [0, 2], "starts": {"HSE06": 4, "r²SCAN": 17}, "largest_force_ev_per_angstrom": 0.034, "relaxed_positions_of_atoms_that_moved_over_0.15_angstrom": {"O1": [6.27, 8.25, 1.14], "O2": [7.67, 10.6, 0.53], "O3": [11.69, 6.12, 7.6], "O4": [8.15, 3.21, 9.61], "O11": [6.95, 2.96, 3.86], "O12": [4.39, 9.66, 11.19], "O14": [8.34, 6.01, 11.39], "O15": [0.86, 10.42, 1.05], "O16": [10.25, 4.2, 11.04], "O17": [11.3, -0.15, 7.87], "O18": [6.47, 2.97, 7.44], "O20": [9.25, 8.48, 5.94], "O21": [9.43, 2.96, 4.32], "O22": [7.63, 4.92, 5.89], "O24": [10.06, 0.23, 12.94], "O25": [8.98, 10.66, 7.39], "O26": [0.14, 1.56, -0.03], "O27": [7.47, 10.83, 4.51], "O28": [1.43, 10.66, 3.87], "O29": [10.16, -0.85, 4.89], "O30": [4.72, 1.06, 4.64], "O31": [5.43, 10.63, 2.57], "O33": [8.27, 8.45, 9.16], "O35": [9.65, 10.93, 10.29], "O39": [0.55, 5.31, 1.93], "O40": [6.25, 1.6, 1.7], "O41": [8.36, 3.36, 1.49], "O42": [7.04, 8.29, 4.3], "O43": [5.35, 9.79, 6.08], "O44": [9.17, 9.3, 2.73], "O46": [6.81, 10.98, 8.96], "O53": [4.76, 11.07, 11.09], "O57": [9.35, 5.59, 3.61], "O59": [11.89, 8.72, 6.87], "O60": [0.68, 7.44, 4.21], "Sr64": [9.96, 6.68, 9.5], "Sr65": [6.59, 1.46, 10.65], "Sr66": [4.66, 6.77, 2.25], "Sr67": [4.86, 4.44, 4.89], "Sr71": [1.89, 6.09, 11.06], "Sr73": [11.61, 9.5, 2.98], "Sr74": [0.12, 9.87, 10.12], "Sr75": [8.32, 1.14, 3.05], "Sr76": [4.37, 10.04, 8.54], "Sr77": [2.98, 9.94, 2.01], "Sr78": [10.53, 2.26, 9.44], "Sr81": [10.68, 3.97, 2.33], "Sr82": [6.44, 7.02, 10.3], "Sr83": [8.15, 7.11, 2.18], "Sr84": [10.8, 6.62, 5.44], "Ti87": [8.5, 4.23, 11.21], "Ti94": [5.99, 9.98, 0.95], "Ti95": [9.46, 10.22, 0.63], "Ti97": [8.38, 10.19, 9.03], "Ti101": [8.05, 4.45, 4.24], "Ti102": [8.61, 9.45, 4.45], "Ti103": [10.54, 9.93, 6.58], "Ag106": [11.26, 6.98, 1.08]}}, {"charge": "+2", "unpaired_electrons": 1, "carriers": "on or beside the defect", "lowest_of_the_charges_tried_at_fermi_levels": "unknown, as one charge has no reliable energy", "formation_energy_in_r2scan_ev": -1.0, "correction_included_in_hse06_ev": 0.76, "bonds_of_the_added_Ag": "O at 2.05, O at 2.13, O at 2.19, O at 2.39, Sr at 3.15 Å", "atoms_with_most_spin": [{"atom": "Ag106", "spin": 0.41}, {"atom": "O14", "spin": 0.25, "from_the_added_atom_angstrom": 2.2, "bonds": "Ti at 1.85, Ag at 2.19, Sr at 2.46, Sr at 2.53 Å"}, {"atom": "O16", "spin": 0.16, "from_the_added_atom_angstrom": 2.1, "bonds": "Ti at 1.84, Ag at 2.13, Sr at 2.56, Sr at 2.70 Å"}, {"atom": "O56", "spin": 0.12, "from_the_added_atom_angstrom": 2.1, "bonds": "Ti at 1.83, Ag at 2.05, Sr at 2.58, Sr at 2.87 Å"}], "other_minima": [{"uncorrected_energy_over_this_in_hse06_ev": 2.1, "unpaired_electrons": 1, "carriers": "some trapped elsewhere in the film"}], "unpaired_electrons_tried_in_either_method": [1], "starts": {"HSE06": 2, "r²SCAN": 19}, "largest_force_ev_per_angstrom": 0.017, "relaxed_positions_of_atoms_that_moved_over_0.15_angstrom": {"O1": [6.14, 8.31, 0.96], "O2": [8.15, 9.91, 1.89], "O3": [11.68, 6.25, 7.33], "O4": [8.45, 3.36, 9.63], "O6": [11.65, 4.15, 5.09], "O7": [2.19, 11.14, 9.09], "O10": [4.17, 6.31, 6.37], "O14": [8.37, 6.19, 11.43], "O16": [10.45, 4.58, 11.13], "O17": [11.4, 0.41, 8.19], "O18": [6.52, 2.98, 7.7], "O19": [1.16, 2.41, 8.2], "O20": [8.98, 8.03, 6.34], "O21": [9.42, 2.78, 4.33], "O22": [7.54, 4.73, 5.86], "O23": [4.22, 6.05, -0.17], "O24": [10.07, 0.13, 12.69], "O25": [9.02, 10.73, 7.53], "O26": [0.18, 1.76, 0.03], "O28": [1.56, 10.54, 3.91], "O29": [10.21, -1.03, 5.2], "O30": [4.8, 1.19, 4.63], "O31": [5.61, 10.72, 2.65], "O33": [7.51, 8.58, 8.89], "O34": [4.86, 7.73, 8.63], "O35": [9.77, 9.93, 10.06], "O37": [12.37, 13.08, 2.84], "O38": [6.17, 4.14, 0.14], "O40": [6.31, 1.58, 1.51], "O44": [9.74, 8.25, 3.75], "O46": [6.72, 11.32, 8.74], "O47": [-0.37, 1.11, 5.8], "O50": [7.89, 5.71, 8.37], "O51": [9.72, 3.42, 7.2], "O53": [7.64, 10.66, 11.03], "O54": [2.31, 8.02, 7.69], "O56": [10.34, 8.55, 0.95], "O57": [9.31, 5.37, 3.52], "O58": [0.08, 7.33, 9.99], "O59": [11.54, 9.06, 7.65], "O61": [3.72, 3.31, 6.49], "O63": [2.0, 5.78, 8.72], "Sr64": [9.69, 7.5, 8.56], "Sr65": [6.73, 1.67, 10.48], "Sr66": [4.68, 6.76, 2.17], "Sr67": [4.93, 4.53, 4.82], "Sr69": [2.76, 8.85, 5.46], "Sr70": [6.59, 7.39, 6.76], "Sr71": [1.69, 5.93, 11.24], "Sr73": [11.67, 9.36, 3.02], "Sr74": [0.21, 9.81, 10.04], "Sr75": [8.31, 0.83, 3.02], "Sr76": [4.55, 10.18, 8.66], "Sr78": [10.96, 2.81, 9.36], "Sr79": [2.69, 1.32, 10.87], "Sr80": [1.51, 4.32, 6.71], "Sr81": [10.78, 3.89, 2.35], "Sr82": [6.32, 6.93, 10.3], "Sr83": [8.15, 7.3, 2.32], "Sr84": [10.71, 6.54, 5.16], "Ti86": [0.76, 7.13, 8.29], "Ti87": [8.63, 4.37, 11.17], "Ti89": [11.88, 0.82, 1.25], "Ti91": [1.14, 0.69, 7.81], "Ti94": [6.31, 10.08, 0.92], "Ti95": [9.38, 10.05, 0.55], "Ti100": [3.64, 6.6, 8.02], "Ti101": [8.05, 4.29, 4.18], "Ti102": [8.8, 9.14, 4.95], "Ti103": [10.71, 10.51, 6.98], "Ag106": [10.57, 6.68, 0.13]}}, {"charge": "+1", "unpaired_electrons": 0, "carriers": "on or beside the defect", "lowest_of_the_charges_tried_at_fermi_levels": "unknown, as one charge has no reliable energy", "formation_energy_in_r2scan_ev": -0.47, "correction_included_in_hse06_ev": 0.32, "bonds_of_the_added_Ag": "O at 2.07, O at 2.11, Sr at 3.16, Sr at 3.23, Sr at 3.34 Å", "unpaired_electrons_tried_in_either_method": [0, 2], "starts": {"HSE06": 2, "r²SCAN": 15}, "largest_force_ev_per_angstrom": 0.021, "relaxed_positions_of_atoms_that_moved_over_0.15_angstrom": {"O28": [1.53, 10.65, 3.81], "O35": [9.71, 11.02, 10.25], "O39": [0.55, 5.32, 1.98], "O53": [7.54, 10.3, 11.07], "O59": [11.8, 8.93, 7.28], "Sr64": [9.92, 6.69, 9.47], "Sr69": [2.65, 8.99, 5.39], "Sr73": [11.64, 9.53, 3.04], "Sr81": [10.68, 3.86, 2.07], "Sr82": [6.39, 7.23, 10.38], "Ag106": [11.23, 7.01, 1.18]}}, {"charge": "0", "unpaired_electrons": 1, "carriers": "on or beside the defect", "lowest_of_the_charges_tried_at_fermi_levels": "unknown, as one charge has no reliable energy", "formation_energy_in_r2scan_ev": 2.84, "bonds_of_the_added_Ag": "O at 2.30, O at 2.44, Sr at 3.14, Sr at 3.15, Sr at 3.15, Sr at 3.16 Å", "atoms_with_most_spin": [{"atom": "Ag106", "spin": 0.46}], "unpaired_electrons_tried_in_either_method": [1], "starts": {"HSE06": 1, "r²SCAN": 12}, "largest_force_ev_per_angstrom": 0.037, "relaxed_positions_of_atoms_that_moved_over_0.15_angstrom": {"O24": [10.13, 0.34, 12.96], "O52": [2.34, 7.52, 1.73], "O56": [10.44, 9.08, 0.54], "O59": [11.92, 8.93, 6.99], "Sr64": [9.96, 6.59, 9.41], "Sr73": [11.62, 9.48, 2.87], "Ti95": [9.31, 10.41, 0.57], "Ag106": [11.1, 6.92, 0.97]}}, {"charge": "−1", "unpaired_electrons": 0, "carriers": "on or beside the defect", "lowest_of_the_charges_tried_at_fermi_levels": "unknown, as one charge has no reliable energy", "formation_energy_in_r2scan_ev": 6.12, "correction_included_in_hse06_ev": -0.12, "bonds_of_the_added_Ag": "O at 2.45, Sr at 3.01, Sr at 3.04, Sr at 3.08, Sr at 3.10, Sr at 3.18 Å", "other_minima": [{"uncorrected_energy_over_this_in_hse06_ev": 0.13, "unpaired_electrons": 2, "carriers": "some trapped elsewhere in the film"}], "unpaired_electrons_tried_in_either_method": [0, 2], "starts": {"HSE06": 2, "r²SCAN": 15}, "largest_force_ev_per_angstrom": 0.04, "relaxed_positions_of_atoms_that_moved_over_0.15_angstrom": {"O2": [8.17, 10.3, 2.02], "O4": [7.81, 3.04, 9.43], "O14": [7.97, 5.99, 11.27], "O15": [1.08, 10.75, 0.85], "O16": [9.92, 4.24, 10.61], "O24": [10.1, 0.49, 12.93], "O26": [0.04, 1.98, 0.14], "O35": [9.48, 11.33, 10.19], "O39": [0.83, 5.08, 2.24], "O52": [2.37, 7.49, 1.75], "O56": [10.47, 9.31, 0.51], "O58": [0.41, 7.72, 9.72], "O59": [11.96, 8.96, 6.93], "Sr64": [9.96, 6.57, 9.39], "Sr73": [11.65, 9.39, 2.77], "Sr81": [10.74, 4.09, 1.8], "Sr83": [8.26, 7.05, 2.15], "Ti89": [11.9, 1.01, 1.35], "Ti95": [9.29, 10.54, 0.55], "Ag106": [11.06, 6.95, 0.82]}}]}